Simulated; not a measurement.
{"formula": "La2Zr2O5Se2", "space_group": "I4/mmm", "property": "orbital make-up of the electronic states", "method": {"name": "r²SCAN, with Löwdin's projections of the states", "program": "our DFT code", "known_error": "In our tests on 61 crystals, our DFT code and VASP agreed within 0.05 eV on a centre and 1 point on a share nine times in ten, but another choice of orbitals often changes a share by 10 to 60% of itself, and typically moves a centre by 0.1 eV, or by 0.3 for an early metal's d and 0.7 for a metal's p."}, "notes": ["Our DFT code projects the states on free atoms' orbitals, made orthogonal by Löwdin's method, and our own script averages over energy, so counts and shares are approximate.", "A shell's centre is the mean energy of the middle 80% of its filled states, over all its element's atoms, and its marks are the means around their 10% and 90% points. Its count includes its share of the bonds, so a formally empty shell has one too.", "What a shell has below the lowest energy that is counted, as in the 2s bands of N, O and F, is left out, so its count can be short.", "Energies are from the valence-band top, and states are counted down to −12 eV. A shell may have gaps between its marks, so its centre is a mean and needn't be a level. Weight in a distant band can pull a mark far out, and the centre too.", "The shares of the highest filled and the lowest empty state are means over any states that are degenerate with them. Those within 0.3 eV can differ, since a flatter band nearby can outweigh that state.", "The rest of the states lies in shells that aren't named, such as most elements' outer s, or in no orbital, as between the atoms. Most metals' empty p shells aren't projected on, so their neighbours' counts and shares take in part of that weight.", "The d shell of La is wide enough to take in part of the neighbours' states, so its weight in the filled states can be too high.", "The f shell of La is empty in the free atom, so its count is mixed in from other states, and its weight in the filled states depends much on the projection.", "r²SCAN puts the empty f levels of La too low, so their share of the lowest empty states can be too high.", "These states are calculated without spin–orbit coupling, which would split Se 4p.", "The remaining notes are on the crystal's structure and ground state.", "The gap in r²SCAN is typically 20 to 30% too narrow, by our tests."], "values": {"filled_shells": {"La 5d": {"electrons_per_atom": 1.5, "centre_eV": -3.14, "lower_mark_eV": -8.8, "upper_mark_eV": -1.0}, "La 4f": {"electrons_per_atom": 0.2, "centre_eV": -2.0, "lower_mark_eV": -4.7, "upper_mark_eV": -0.6}, "Zr 4d": {"electrons_per_atom": 1.8, "centre_eV": -4.62, "lower_mark_eV": -5.3, "upper_mark_eV": -3.2}, "O 2p": {"electrons_per_atom": 4.9, "centre_eV": -3.83, "lower_mark_eV": -5.2, "upper_mark_eV": -2.5}, "Se 4p": {"electrons_per_atom": 4.6, "centre_eV": -1.48, "lower_mark_eV": -3.1, "upper_mark_eV": -0.6}}, "shares_within_0.3_eV_of_the_valence_band_top_percent": {"Se 4p": 79, "O 2p": 7, "La 5d": 4, "La 4f": 4, "Zr 4d": 1, "the rest": 5}, "shares_within_0.3_eV_of_the_conduction_band_bottom_percent": {"Zr 4d": 60, "La 5d": 23, "La 4f": 12, "O 2p": 3, "the rest": 3}, "shares_of_the_highest_filled_state_percent": {"Se 4p": 84, "La 4f": 6, "O 2p": 5, "La 5d": 2, "the rest": 3}, "shares_of_the_lowest_empty_state_percent": {"Zr 4d": 85, "La 5d": 10, "La 4f": 5, "the rest": 1}}, "structure": {"cell": {"a": 4.078, "c": 24.887}, "sites": [["La", "4e", 0, 0, 0.3352], ["Zr", "4e", 0, 0, 0.0783], ["O", "2a", 0, 0, 0], ["O", "8g", 0, 0.5, 0.0995], ["Se", "4e", 0, 0, 0.2041]], "relaxed_in": "r²SCAN", "starting_structure": "a calculated one from the Alexandria database"}, "ground_state": {"method": "r²SCAN", "program": "our DFT code", "energy_above_hull_meV_per_atom": 15, "magnetic_order": "none"}, "run_times": {"this_property": ["Our DFT code, r²SCAN single point with density of states (11 atoms, 6×6×6 k-mesh, 14×14×14 k-mesh for the density of states): 22 s on 16 vCPUs (AMD EPYC)."]}}